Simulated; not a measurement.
{"formula": "Y2Rh5AgB2", "space_group": "P4/mbm", "property": "plasma frequency and Fermi velocity", "method": {"name": "r²SCAN", "program": "The DFT code and BoltzTraP2 26.3.1", "known_error": "In our tests on 28 metals, its plasma frequencies missed the measured ones by 13% in the median and were mostly too high, most of all in the magnets Fe and FeSn, at 1.7 and 2.6 times the measured."}, "notes": ["BoltzTraP2 interpolated the bands from 200 irreducible k-points. The sums over the Fermi surface are at 300 K, without spin–orbit coupling. The plasma frequency is Drude's, unscreened. All electrons are taken to have one mean free path λ, which isn't calculated. Correlations that make electrons heavier are left out."], "values": {"plasma_frequency_eV": 4.1, "rms_fermi_velocity_1e5_m_per_s": 4.74, "resistivity_times_mean_free_path_1e-16_ohm_m2": 14.4, "lowest_plasma_frequency_eV": 2.85, "highest_plasma_frequency_eV": 5.84, "resistivity_times_mean_free_path_along_best_axis_1e-16_ohm_m2": 7.01, "resistivity_times_mean_free_path_along_worst_axis_1e-16_ohm_m2": 30.5}, "structure": {"cell": {"a": 9.558, "c": 3.197}, "sites": [["Y", "4g", 0.1765, 0.6765, 0], ["Rh", "2c", 0, 0.5, 0.5], ["Rh", "8j", 0.0706, 0.2267, 0.5], ["Ag", "2a", 0, 0, 0], ["B", "4g", 0.3772, 0.8772, 0]], "relaxed_in": "r²SCAN", "starting_structure": "a calculated one from the Alexandria database"}, "ground_state": {"method": "r²SCAN", "program": "dft", "energy_above_hull_meV_per_atom": 74, "magnetic_order": "none"}, "notes_on_the_results": {"notes": ["The plasma frequency is 2.85 eV in the ab plane and 5.84 along c, with a root mean square of 4.10. On their own k-mesh, these sums have 0.42 states per eV and atom at the Fermi level.", "The resistivity times λ is 30.5 × 10⁻¹⁶ Ω m² in the ab plane and 7.01 along c, with a harmonic mean of 14.4."]}, "run_times": {"this_property": ["r²SCAN single point with band energies, 5 runs (20 atoms, 144 k-points): from 12 s (bands at 42 k-points) to 49 s (bands at 90 k-points) on 16 vCPUs, summing to 2.4 min.", "BoltzTraP2, band interpolation and Boltzmann transport, 3 runs (20 atoms, 14 bands): from 4 s (200 irreducible k-points) to 9 s (42 irreducible k-points) on 4 vCPUs (Intel Xeon), summing to 19 s.", "Together these used 39 vCPU-minutes."]}}